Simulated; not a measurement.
{"formula": "Ca2MgZnN", "space_group": "P4/mmm", "property": "electric field gradients and quadrupole couplings", "method": {"name": "r²SCAN", "program": "dft", "known_error": "These runs use the DFT code's usual PAW data, as the ground state did."}, "notes": ["The gradients are for atoms at rest. Vzz is the tensor's principal value of largest size. A coupling is the size of eQVzz/h, for the isotope's tabulated quadrupole moment Q (Stone, IAEA, INDC(NDS)-0833, 2021)."], "caution": "Some of these results are doubtful; see the notes after them.", "values": {"sites": {"Ca": {"Vzz_1e21_V_per_m2": -7.43, "asymmetry": 0.12, "isotope": "43Ca", "quadrupole_coupling_size_MHz": 7.33, "highest_NQR_line_MHz": 1.57}, "Mg": {"Vzz_1e21_V_per_m2": -5.26, "asymmetry": 0.01, "isotope": "25Mg", "quadrupole_coupling_size_MHz": 25.3, "highest_NQR_line_MHz": 7.6}, "Zn": {"Vzz_1e21_V_per_m2": -0.55, "asymmetry": 0.89, "isotope": "67Zn", "quadrupole_coupling_size_MHz": 1.62, "highest_NQR_line_MHz": 0.436}, "N": {"Vzz_1e21_V_per_m2": 2.91, "asymmetry": 0.16, "Vzz_axis": "along c (towards a neighbouring Mg)", "isotope": "14N", "quadrupole_coupling_size_MHz": 1.44, "highest_NQR_line_MHz": 1.14}}}, "structure": {"cell": {"a": 4.934, "c": 4.193}, "sites": [["Ca", "2e", 0, 0.5, 0.5], ["Mg", "1a", 0, 0, 0], ["Zn", "1c", 0.5, 0.5, 0], ["N", "1b", 0, 0, 0.5]], "relaxed_in": "r²SCAN", "starting_structure": "a calculated one from the Alexandria database"}, "ground_state": {"method": "r²SCAN", "program": "dft", "energy_above_hull_meV_per_atom": 110, "magnetic_order": "antiferromagnetic"}, "notes_on_the_results": {"notes": ["At Ca, Mg and Zn, a coarser mesh of k-points may change the gradient by up to a quarter, or by 0.04 × 10²¹ V/m² where it is small.", "The gradients are those of the magnetic state, whose order, uneven filling of the orbitals or slight distortion can give a site a gradient or an asymmetry that the structure's symmetry forbids. Where it makes a site's atoms differ, the largest is given. Vzz runs from −7.43 to −7.08 at Ca. An NQR line leaves out the hyperfine field of that order, which would split it.", "Where the asymmetry is near 1, Vzz's sign and axis say little.", "The remaining notes are on the crystal's structure and ground state.", "Only some starts reach its moments, and DFT often gives such a metal moments that the real one lacks, so this one's may not be real.", "In its magnetic order, a distortion strains the crystal by up to 0.3%, which is averaged out in the structure that is given."]}, "run_times": {"this_property": ["r²SCAN single point with electric field gradients (10 atoms, 1,848 k-points, spin-polarised): 44 s on 16 vCPUs (Intel Xeon).", "r²SCAN single point with electric field gradients on a coarser k-mesh as a check (10 atoms, 900 k-points, spin-polarised): 65 s on 4 vCPUs (Intel Xeon).", "Together these used 16 vCPU-minutes."]}}